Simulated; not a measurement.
{"formula": "La6Bi2Sb3Te", "space_group": "C2/m", "property": "Mössbauer parameters", "of": {"nucleus": "121Sb"}, "method": {"name": "r²SCAN+rVV10", "program": "dft", "known_error": "In our tests its isomer shifts missed 16 measured ones by 0.5 mm/s on average, and its quadrupole couplings missed 83 measured ones of various elements, three of them Sb's, by 10% in the median."}, "notes": ["The parameters are for atoms at rest. Velocities are for the γ ray of 37.13 keV. The coupling is eQVzz, for the ground level's tabulated quadrupole moment Q of −543 mb (Stone, IAEA, INDC(NDS)-0833, 2021). A site's number counts its element's sites in the structure's order.", "The isomer shift is against InSb, from the density at the nucleus by a straight line that is fitted to the measured shifts of 16 sites. In our tests that line put InSb itself at +0.47 mm/s, and not at zero. How well it ranks similar crystals hasn't been tested.", "Spin–orbit coupling is left out, which can move the gradients at and beside Bi, Sb and Te. In our tests it moved some heavy elements' by next to nothing, and Bi's in Bi₂Se₃ by over half."], "caution": "Some of these results are doubtful; see the notes after them.", "values": {"sites": {"Sb1": {"isomer_shift_mm_per_s": 1.15, "quadrupole_coupling_mm_per_s": 0.41, "Vzz_1e21_V_per_m2": -0.93, "asymmetry": 0.46, "Vzz_axis": "along b"}, "Sb2": {"isomer_shift_mm_per_s": 1.11, "quadrupole_coupling_mm_per_s": 0.3, "Vzz_1e21_V_per_m2": -0.68, "asymmetry": 0.23, "Vzz_axis": "at 36° to its shortest bond (to La)"}}, "mean_isomer_shift_mm_per_s": 1.13}, "structure": {"cell": {"a": 20.189, "b": 4.634, "c": 9.263, "beta": 103.32}, "sites": [["La", "4i", 0.1659, 0, 0.0857], ["La", "4i", 0.1687, 0, 0.5813], ["La", "4i", 0.4989, 0, 0.7556], ["Bi", "4i", 0.3342, 0, 0.1683], ["Sb", "2a", 0, 0, 0], ["Sb", "4i", 0.3342, 0, 0.6662], ["Te", "2c", 0, 0, 0.5]], "relaxed_in": "r²SCAN+rVV10", "starting_structure": "a calculated one from the Alexandria database"}, "ground_state": {"method": "r²SCAN+rVV10", "program": "dft", "energy_above_hull_meV_per_atom": 2, "magnetic_order": "none"}, "notes_on_the_results": {"notes": ["At Sb1, a coarser mesh of k-points changes the quadrupole coupling by 0.05 mm/s.", "At Sb2, a coarser mesh of k-points changes the quadrupole coupling by 0.02 mm/s.", "By Löwdin's projections, Sb1's valence shell holds 1.54 s and 3.91 p electrons, of which the p orbital along the axis of Vzz holds 1.30 electrons, and the two across it 1.30 each on average; Sb2's valence shell holds 1.54 s and 3.92 p electrons, of which the p orbital along the axis of Vzz holds 1.31 electrons, and the two across it 1.31 each on average. These counts move charge from anions to cations, so they compare only between sites with like neighbours, and to about 0.03 electron. In our tests an imbalance of under 0.2 electron followed the gradient poorly. In a few test crystals an s electron was worth about −19 mm/s of shift, and a p electron +1."]}, "run_times": {"this_property": ["r²SCAN+rVV10 single point with electric field gradients, 2 runs (12 atoms): 27 s (525 k-points) and 30 s (240 k-points) on 16 vCPUs.", "r²SCAN+rVV10 single point (12 atoms, 240 k-points): 18 s on 16 vCPUs (AMD EPYC).", "Together these used 20 vCPU-minutes."]}}